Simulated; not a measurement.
{"material": "amorphous SiO₂/largely crystalline HfO₂ with an oxide layer of 75% Dy and 25% Nb", "family": "dipole layers between amorphous silica and largely crystalline hafnia", "design": {"dopant": "Dy", "codopant": "Nb", "share": 25}, "added_cations_1e14_per_cm2": {"Dy": 5.44, "Nb": 1.81}, "method": "Learned potentials made this structure. NEP89 quenched the two films, and PET-MAD relaxed them, and then, with every mass set to 25 u, melted the middle of the stack at 5000 K, held it at 3200 K for 4.5 ps, cooled it to 1400 K in 9 ps and then to 100 K, and relaxed it. r²SCAN in our DFT code at 500 eV (PAW, Γ point, dipole correction) then relaxed it for up to 12 steps, towards 0.12 eV/Å. Atoms tagged 0 stayed where the potentials put them, and those tagged 2 moved as one body. The undoped stacks' and crystalline oxides' values were calculated beforehand in our DFT code, with the same PAW files. A threshold shift is the vacuum step of a blank, which is the same stack with a layer of HfO₂, less this stack's. The learned potential is poor for open 4f shells, so it melted Y in place of Dy, and only the DFT relaxation tells the two apart. There Dy is trivalent, with its 4f electrons held in the core, so their levels are left out of the gap.", "check_against_measurements": "This method missed its check: for six elements, differences between mean shifts were 0.32 V off, where 0.25 was allowed and predicting no change gives 0.44. That supports a large change's direction, and not its size. The other quantities are unchecked. Measured with Dy alone, in other stacks: about −0.25 V from a 1 nm cap, of which an unknown share reached the interface (Van Elshocht et al., Journal of Vacuum Science and Technology B 27, 209, 2009). No measured shift was compared for Nb.", "limits": "There is no silicon channel, gate metal or fixed charge, and the layer was put at the interface by hand. The potentials have no explicit long-range electrostatics. PET-MAD's energies favour large dipoles more than r²SCAN's do, so it probably exaggerates differences between layers. The slab's free faces can set its gap. The melt's height is fixed by an assumed volume for each oxide, which the added thickness mostly repeats.", "note": "This is one small glass. Its step scatters from glass to glass by 0.6 to 1.2 V, depending on the layer, so only the mean of many is a prediction. A state's shares are as our DFT code divides it among the atoms, and another division would give other shares.", "caution": "Some of these results are doubtful; see the notes after them.", "zero_of_the_shifts": "The blank only adds HfO₂ to HfO₂, which should shift nothing, yet its vacuum step lies 0.26 ± 0.05 V from that of the stack with no layer, for an unknown cause. So the zero of these shifts is unsure by about that much, and those from the blank were mostly more negative than the measured ones.", "threshold_shift_of_all_cells_V": {"mean": -0.32, "standard_error": 0.066, "cells": 128, "mean_from_the_stack_with_no_layer": -0.056}, "r2SCAN": {"vacuum_step_hafnia_less_silica_eV": -0.867, "slab_gap_eV": 3.208, "highest_filled_state_shares": {"Si": 0.01, "O": 0.95, "Hf": 0.02, "Dy": 0.03, "Nb": 0.0}, "lowest_empty_state_shares": {"Si": 0.0, "O": 0.32, "Hf": 0.08, "Dy": 0.01, "Nb": 0.6}, "threshold_shift_V": -0.659, "largest_force_left_eV_per_angstrom": 0.097, "dopants": {"Dy": {"effective_coordination_number": 5.2, "oxygen_bond_angstrom": 2.266, "share_of_its_oxygens_on_Si": 0.42, "share_of_its_oxygens_on_Hf": 0.5}, "Nb": {"effective_coordination_number": 5.28, "oxygen_bond_angstrom": 1.967, "share_of_its_oxygens_on_Si": 0.17, "share_of_its_oxygens_on_Hf": 0.67}}, "Si_O_Si_bridges": 43, "oxygens_on_one_Si": 10, "O_O_bonds": 0}, "structure_from_the_learned_potentials": {"cell_angstrom": [10.5, 10.5, 30.0], "elements": "Si Si O O Si O Si O Si Si O O O O O O Si O O Si O O Si O O O O O Si O O O O Si O O Si Si O O Si O Si Si O O Si Si O O O O O O Si O O O O O O O Si O O Si O Si Si O O Si O O O Hf Hf O Hf Hf O Hf Hf O O O O O O Hf O O O O O O O O O Hf Hf O O O Hf Hf O O O Hf O O O O Hf O Hf O O Hf Hf O Hf Hf Hf Hf O O O O O Hf O Hf O O O O O Hf O O O Hf Dy O Dy O Dy O Nb Dy O O O O O O O O Dy O Dy O Nb O", "tags": "1010111100011110001000011011000000011001111000111010100111000110000100011122122211121221221112212221211211121222212111221211212111222211212111221111111111111111111111", "positions_angstrom": [[9.884, 4.332, 11.919], [3.743, 7.962, 6.509], [9.738, 8.243, 13.769], [6.683, 7.696, 8.404], [8.569, 8.077, 12.725], [1.113, 7.544, 9.906], [7.454, 0.191, 12.088], [2.73, 5.617, 9.558], [7.82, 4.75, 7.562], [2.595, 2.684, 7.838], [5.491, 1.182, 6.675], [0.867, 1.526, 11.258], [3.134, 5.165, 12.632], [2.88, 3.926, 18.746], [6.431, 10.332, 10.868], [7.615, 5.301, 9.08], [2.109, 6.927, 8.818], [10.08, 1.79, 8.675], [6.36, 6.558, 10.879], [6.416, 6.373, 9.288], [4.412, 10.348, 8.637], [3.906, 3.559, 8.158], [4.159, 0.345, 7.101], [7.494, 9.285, 12.875], [7.701, 6.765, 13.116], [9.396, 4.462, 7.399], [0.244, 5.437, 17.092], [4.111, 0.917, 10.993], [6.806, 7.455, 6.792], [1.114, 6.364, 7.686], [6.284, 1.548, 9.172], [2.072, 2.208, 9.275], [2.573, 7.153, 5.657], [4.028, 4.717, 9.279], [5.128, 5.672, 8.626], [10.368, 3.647, 10.494], [10.193, 8.324, 9.934], [6.64, 1.864, 7.606], [7.368, 5.939, 6.537], [0.512, 5.48, 12.138], [3.772, 2.738, 14.806], [9.819, 3.432, 13.304], [0.116, 0.114, 11.681], [9.496, 8.738, 6.864], [3.752, 9.564, 6.209], [1.523, 3.654, 7.165], [4.444, 4.309, 12.306], [0.548, 2.34, 9.849], [4.471, 4.038, 10.7], [0.493, 5.216, 5.469], [8.341, 4.782, 11.65], [6.892, 3.44, 7.329], [4.273, 2.906, 13.174], [9.544, 8.254, 8.425], [1.056, 6.641, 6.094], [9.155, 7.928, 11.14], [1.068, 10.292, 12.954], [0.244, 9.803, 10.296], [3.296, 7.754, 8.073], [2.926, 1.389, 6.948], [8.011, 1.134, 7.209], [9.06, 0.45, 11.792], [1.832, 6.126, 12.908], [10.473, 7.84, 5.912], [5.292, 7.533, 6.176], [9.605, 1.288, 7.181], [10.063, 10.273, 6.799], [5.256, 0.524, 9.934], [0.107, 3.94, 6.461], [7.954, 8.522, 6.322], [10.096, 2.412, 6.072], [7.089, 5.711, 12.083], [3.263, 0.799, 18.344], [0.693, 7.477, 18.918], [1.862, 3.996, 22.714], [8.582, 0.495, 24.096], [6.095, 4.004, 16.749], [4.581, 7.501, 22.52], [3.335, 0.498, 24.105], [5.996, 2.247, 22.995], [5.576, 5.707, 20.919], [4.831, 0.356, 16.985], [4.359, 4.054, 20.363], [9.833, 4.0, 22.51], [3.224, 2.156, 20.655], [9.832, 0.498, 22.514], [4.631, 2.251, 24.472], [3.38, 6.984, 18.288], [4.581, 0.501, 22.518], [0.749, 5.748, 22.996], [0.499, 0.687, 18.71], [5.76, 0.379, 19.012], [3.071, 5.743, 20.505], [9.83, 7.499, 22.51], [1.862, 7.5, 22.715], [6.117, 1.939, 17.091], [9.88, 2.25, 24.47], [7.44, 9.248, 24.519], [7.439, 5.743, 24.524], [5.048, 7.59, 17.235], [5.996, 9.248, 22.998], [5.812, 9.293, 20.897], [3.312, 9.18, 20.152], [2.189, 2.248, 24.531], [9.777, 7.609, 20.332], [9.719, 0.503, 20.365], [9.878, 2.364, 15.722], [2.19, 9.248, 24.53], [0.413, 9.331, 20.841], [3.334, 7.498, 24.107], [7.111, 0.497, 22.704], [4.581, 4.005, 22.52], [1.861, 0.498, 22.717], [0.428, 3.815, 19.037], [0.748, 2.247, 22.999], [3.717, 9.072, 16.63], [6.911, 2.25, 19.059], [5.771, 2.276, 20.82], [9.88, 9.244, 24.47], [8.585, 7.494, 24.096], [9.592, 4.056, 20.455], [7.438, 2.245, 24.519], [1.826, 2.25, 19.247], [4.327, 7.325, 20.428], [0.748, 9.247, 22.998], [1.617, 5.611, 18.947], [7.112, 3.998, 22.705], [5.816, 7.676, 19.054], [8.272, 0.399, 18.684], [8.452, 8.012, 18.574], [7.108, 7.496, 22.712], [3.334, 3.997, 24.106], [9.88, 5.745, 24.467], [8.584, 3.995, 24.095], [8.701, 5.754, 19.877], [0.496, 5.75, 20.841], [4.631, 5.748, 24.482], [6.229, 9.277, 17.157], [2.188, 5.748, 24.526], [4.324, 0.399, 20.434], [7.915, 3.794, 17.949], [7.317, 3.564, 15.143], [4.633, 9.25, 24.476], [5.994, 5.745, 23.003], [1.144, 8.448, 14.47], [0.683, 9.484, 16.418], [2.76, 1.261, 12.514], [2.176, 2.758, 14.541], [1.99, 9.194, 18.201], [2.152, 7.662, 12.683], [8.341, 2.231, 14.424], [8.643, 5.869, 17.708], [5.532, 3.827, 18.764], [8.399, 9.305, 20.674], [8.51, 2.341, 20.364], [8.097, 0.638, 15.25], [6.331, 6.06, 16.741], [0.536, 2.12, 20.903], [5.871, 4.894, 12.77], [4.352, 3.892, 15.739], [9.639, 0.438, 16.8], [7.192, 1.564, 12.916], [0.623, 4.154, 15.287], [1.41, 6.048, 14.495], [7.095, 9.249, 19.259], [4.173, 1.209, 15.204]]}, "structure_after_r2SCAN": {"cell_angstrom": [10.5, 10.5, 30.0], "elements": "Si Si O O Si O Si O Si Si O O O O O O Si O O Si O O Si O O O O O Si O O O O Si O O Si Si O O Si O Si Si O O Si Si O O O O O O Si O O O O O O O Si O O Si O Si Si O O Si O O O Hf Hf O Hf Hf O Hf Hf O O O O O O Hf O O O O O O O O O Hf Hf O O O Hf Hf O O O Hf O O O O Hf O Hf O O Hf Hf O Hf Hf Hf Hf O O O O O Hf O Hf O O O O O Hf O O O Hf Dy O Dy O Dy O Nb Dy O O O O O O O O Dy O Dy O Nb O", "tags": "1010111100011110001000011011000000011001111000111010100111000110000100011122122211121221221112212221211211121222212111221211212111222211212111221111111111111111111111", "positions_angstrom": [[9.751, 4.224, 11.828], [3.743, 7.962, 6.509], [9.729, 8.186, 13.718], [6.683, 7.696, 8.404], [8.565, 7.96, 12.694], [1.122, 7.581, 9.889], [7.393, 0.02, 11.976], [2.726, 5.614, 9.558], [7.82, 4.75, 7.562], [2.595, 2.684, 7.838], [5.491, 1.182, 6.675], [0.818, 1.475, 11.243], [3.112, 5.14, 12.541], [2.36, 3.686, 18.316], [6.555, 10.123, 10.636], [7.615, 5.301, 9.08], [2.109, 6.927, 8.818], [10.08, 1.79, 8.675], [6.326, 6.566, 10.88], [6.416, 6.373, 9.288], [4.412, 10.348, 8.637], [3.906, 3.559, 8.158], [4.159, 0.345, 7.101], [7.412, 9.109, 12.759], [7.719, 6.63, 13.137], [9.396, 4.462, 7.399], [-0.278, 5.216, 16.676], [4.248, 0.764, 11.014], [6.806, 7.455, 6.792], [1.114, 6.364, 7.686], [6.284, 1.548, 9.172], [2.072, 2.208, 9.275], [2.573, 7.153, 5.657], [4.028, 4.717, 9.279], [5.128, 5.672, 8.626], [10.396, 3.661, 10.436], [10.162, 8.281, 9.934], [6.64, 1.864, 7.606], [7.368, 5.939, 6.537], [0.394, 5.218, 12.461], [3.369, 2.682, 14.568], [9.482, 3.211, 13.07], [0.062, 0.076, 11.713], [9.496, 8.738, 6.864], [3.752, 9.564, 6.209], [1.523, 3.654, 7.165], [4.398, 4.25, 12.244], [0.553, 2.312, 9.847], [4.477, 3.988, 10.652], [0.493, 5.216, 5.469], [8.275, 4.79, 11.494], [6.892, 3.44, 7.329], [4.136, 2.851, 13.062], [9.544, 8.254, 8.425], [1.056, 6.641, 6.094], [9.144, 7.779, 11.111], [1.085, 10.182, 12.894], [0.078, 9.796, 10.309], [3.296, 7.754, 8.073], [2.926, 1.389, 6.948], [8.011, 1.134, 7.209], [9.025, 0.386, 12.006], [1.81, 6.028, 12.94], [10.473, 7.84, 5.912], [5.292, 7.533, 6.176], [9.605, 1.288, 7.181], [10.063, 10.273, 6.799], [5.332, 0.435, 9.89], [0.107, 3.94, 6.461], [7.954, 8.522, 6.322], [10.096, 2.412, 6.072], [7.036, 5.669, 12.052], [2.772, 0.538, 17.958], [0.153, 7.212, 18.493], [1.332, 3.737, 22.272], [8.052, 0.236, 23.654], [5.696, 3.788, 16.442], [4.05, 7.242, 22.078], [2.805, 0.238, 23.663], [5.466, 1.988, 22.553], [5.055, 5.466, 20.463], [4.325, 0.123, 16.583], [3.82, 3.823, 19.936], [9.303, 3.741, 22.068], [2.701, 1.93, 20.245], [9.302, 0.239, 22.072], [4.101, 1.992, 24.03], [2.863, 6.836, 17.89], [4.051, 0.242, 22.076], [0.219, 5.488, 22.554], [0.008, 0.444, 18.35], [5.248, 0.112, 18.566], [2.548, 5.507, 20.054], [9.3, 7.24, 22.069], [1.331, 7.24, 22.274], [5.604, 1.709, 16.674], [9.349, 1.991, 24.028], [6.909, 8.989, 24.078], [6.909, 5.484, 24.083], [4.512, 7.35, 16.755], [5.466, 8.988, 22.556], [5.326, 9.042, 20.45], [2.822, 8.946, 19.808], [1.658, 1.989, 24.089], [9.245, 7.353, 19.907], [9.203, 0.255, 19.96], [9.604, 2.142, 15.397], [1.66, 8.989, 24.088], [-0.092, 9.074, 20.386], [2.804, 7.239, 23.665], [6.581, 0.238, 22.262], [4.051, 3.746, 22.078], [1.331, 0.239, 22.275], [-0.098, 3.563, 18.601], [0.218, 1.988, 22.557], [3.141, 8.846, 16.085], [6.417, 1.969, 18.683], [5.248, 1.964, 20.395], [9.35, 8.985, 24.028], [8.055, 7.235, 23.655], [9.04, 3.807, 19.992], [6.908, 1.986, 24.077], [1.309, 2.016, 18.842], [3.817, 7.078, 19.977], [0.217, 8.988, 22.557], [1.067, 5.354, 18.521], [6.581, 3.739, 22.263], [5.29, 7.459, 18.58], [7.763, 0.152, 18.28], [7.934, 7.783, 18.129], [6.578, 7.236, 22.27], [2.804, 3.738, 23.664], [9.35, 5.486, 24.025], [8.054, 3.736, 23.653], [8.19, 5.541, 19.431], [-0.036, 5.476, 20.401], [4.101, 5.489, 24.04], [5.653, 9.04, 16.682], [1.658, 5.489, 24.084], [3.816, 0.183, 20.008], [7.449, 3.558, 17.684], [7.032, 3.443, 14.909], [4.103, 8.991, 24.034], [5.464, 5.486, 22.561], [1.215, 8.414, 14.413], [0.275, 9.307, 16.172], [2.8, 1.041, 12.445], [1.83, 2.761, 14.138], [1.479, 8.934, 17.933], [1.994, 7.534, 12.528], [8.029, 2.078, 14.185], [8.142, 5.696, 17.257], [5.038, 3.554, 18.391], [7.882, 9.036, 20.254], [7.986, 2.064, 19.992], [7.657, 0.51, 15.003], [5.872, 5.844, 16.378], [0.01, 1.889, 20.475], [5.821, 4.837, 12.728], [3.882, 3.768, 15.584], [9.237, 0.22, 16.461], [6.916, 1.41, 12.641], [0.244, 4.115, 14.833], [1.555, 6.011, 14.554], [6.578, 8.999, 18.837], [3.638, 1.07, 14.802]]}, "notes_on_the_results": {"known_limit": "Where our DFT code holds a lanthanide's 4f shell in the core, it uses pslibrary's PAW files with an added f projector. That projector was set by agreement with VASP, so a repeat in VASP isn't wholly independent. "}, "run_times": ["melt and quench of 2 cells with the learned potential PET-MAD, 64 runs (166 atoms): 2,020 to 5,031 s each on 4 vCPUs (AMD EPYC, Intel Xeon).", "r²SCAN relaxation in our DFT code, 128 runs (166 atoms): 117 to 952 s each on 16 vCPUs (AMD EPYC, Intel Xeon).", "HSE06 single point in our DFT code, 4 runs (166 atoms): 514 to 1,185 s each on 16 vCPUs (AMD EPYC, Intel Xeon)."]}